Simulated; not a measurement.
{"formula": "Hf5Ru6Ga", "space_group": "Immm", "property": "optical response and colour of a metal", "method": {"name": "r²SCAN", "program": "dft", "known_error": "In our tests on 21 metals, its reflectance near 633 nm missed the measured one by 4 percentage points in the median, but by 19 to 28 in copper, TiN and AuAl₂, and in an earlier test by 38 in VN."}, "notes": ["The spectrum is that of independent particles, without local fields or spin–orbit coupling. The free electrons' damping isn't calculated, but taken as 0.1 eV. The transitions between bands are smeared by 0.1 eV, and their lifetimes, which would smooth peaks and dips, are left out.", "A reflectance is a flat surface's at normal incidence, and the colour is that of its mirror reflection in daylight. They and ε are means over polarisations. The film is free-standing and has that mean ε, and the sunlight is AM1.5G. The sphere is far smaller than the wavelength, and a value for a range is a mean over photon energy. The dip is the lowest clear local minimum from 390 to 750 nm, and its place is only rough.", "The lowest plasmon is taken as the first energy at which ε₁ rises through zero with an ε₂ under 2, or under 5 if that zero is sharp. The strongest peak of energy loss can lie far higher. Over 8 eV ε₁ often grazes zero, so the plasmon can be many eV wide, and another zero could have counted. Its energy hasn't been tested against measurement."], "values": {"unscreened_plasma_energy_of_free_electrons_eV": 3.73, "least_unscreened_plasma_energy_over_polarisations_eV": 3.53, "polarisation_of_plasmon_and_onset": "along b", "lowest_plasmon_eV": 15.39, "interband_onset_eV": null, "reflectance_percent": {"450 nm": 46, "550 nm": 49, "633 nm": 50, "650 nm": 50}, "permittivity_at_633_nm": {"ε1": 11, "ε2": 22}, "dip_in_reflectance": {"wavelength_nm": 460, "reflectance_percent": 46}, "interband_ε2": {"0.5 eV": 21, "0.75 eV": 14, "1 eV": 15, "1.25 eV": 22, "1.5 eV": 26, "2 eV": 22, "3 eV": 19, "5 eV": 15}, "colour_CIELAB": {"L*": 75, "a*": 2, "b*": 3, "C*": 3}, "sunlight_absorbed_by_an_opaque_piece_percent": 49, "daylight_through_a_10_nm_film_percent": 22, "width_of_hyperbolic_range_eV": 0.0, "absorption_of_a_small_sphere_in_water_um2_per_um3": {"400 to 700 nm": 9.1, "700 to 1350 nm": 3.6}, "mean_interband_ε2_from_800_to_2500_nm": 19}, "structure": {"cell": {"a": 4.51, "b": 6.405, "c": 13.537}, "sites": [["Hf", "2a", 0, 0, 0], ["Hf", "4i", 0, 0, 0.341], ["Hf", "4j", 0.5, 0, 0.1686], ["Ru", "4h", 0, 0.2528, 0.5], ["Ru", "8l", 0, 0.2496, 0.1668], ["Ga", "2d", 0.5, 0, 0.5]], "relaxed_in": "r²SCAN", "starting_structure": "a guess, made by putting other elements into another crystal's structure, and relaxing or resizing it with learned potentials"}, "ground_state": {"method": "r²SCAN", "program": "dft", "energy_above_hull_meV_per_atom": 0, "magnetic_order": "none"}, "notes_on_the_results": {"notes": ["The free electrons' plasma energy is 3.73 eV (3.6 along a, 4.0 along b and 3.5 along c). The plasmon is given for light polarised along b, where the crystal conducts best. That polarisation's ε₁ first rises through zero at 0.73 eV, but with an ε₂ of 13 that is too damped to count as a plasmon. The lowest zero that is sharp, or has little loss, is the plasmon at 15.39 eV.", "Up to 8 eV, the mean ε₂ of the transitions between bands has local peaks of 26 at 1.6 eV and 21 at 3.2 eV. For light polarised along b, the ε₂ of the transitions between bands is already over 1 at 0.3 eV, the lowest energy that is looked at, so no onset is given. A clear window, in which it stays under 1 just above the plasmon, is looked for only where the plasmon lies under 5 eV.", "At 633 nm, depending on the polarisation, it reflects 51% along a, 49% along b and 51% along c, a contrast of 3 points by the unrounded values.", "The absorption of a small sphere of it in water has no strong, clear peak between 0.5 and 5 eV, but rises to 35 μm² per μm³ by 5 eV. The sphere's plasmon needs ε₁ near −3.5 and a small ε₂.", "From 4.38 eV to 4.78 eV, ε₁ is negative for one polarisation and positive for another, and that is the widest of several such stretches. But to count as hyperbolic it has to be larger in size than ε₂ in both, and no such range is 0.05 eV wide. Within that stretch it comes nearest at 4.54 eV, where ε is −0.91 + 18i along a, 0.80 + 18i along b and −0.80 + 18i along c."]}, "run_times": {"this_property": ["r²SCAN single point with independent-particle optics (12 atoms, 320 k-points, 160-point k-mesh for the optics, 234 bands, k·p interpolation between the k-points): 4.3 min on 4 vCPUs (AMD EPYC)."]}}